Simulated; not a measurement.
{"formula": "VO(PO4)", "space_group": "P4/n", "property": "orbital make-up of the electronic states", "method": {"name": "r²SCAN+rVV10, with Löwdin's projections of the states", "program": "our DFT code", "known_error": "In our tests on 61 crystals, our DFT code and VASP agreed within 0.05 eV on a centre and 1 point on a share nine times in ten, but another choice of orbitals often changes a share by 10 to 60% of itself, and typically moves a centre by 0.1 eV, or by 0.3 for an early metal's d and 0.7 for a metal's p."}, "notes": ["Our DFT code projects the states on free atoms' orbitals, made orthogonal by Löwdin's method, and our own script averages over energy, so counts and shares are approximate.", "A shell's centre is the mean energy of the middle 80% of its filled states, over all its element's atoms, and its marks are the means around their 10% and 90% points. Its count includes its share of the bonds, so a formally empty shell has one too.", "What a shell has below the lowest energy that is counted, as in the 2s bands of N, O and F, is left out, so its count can be short.", "Energies are from the valence-band top, and states are counted down to −12 eV. A shell may have gaps between its marks, so its centre is a mean and needn't be a level. Weight in a distant band can pull a mark far out, and the centre too.", "The shares of the highest filled and the lowest empty state are means over any states that are degenerate with them. Those within 0.3 eV can differ, since a flatter band nearby can outweigh that state.", "The rest of the states lies in shells that aren't named, such as most elements' outer s, or in no orbital, as between the atoms. Most metals' empty p shells aren't projected on, so their neighbours' counts and shares take in part of that weight.", "The remaining notes are on the crystal's structure and ground state.", "In our tests on thirteen oxides of pentavalent V, the gap in r²SCAN was from 13% narrower than the measured one to 30% wider, and more often wider."], "values": {"filled_shells": {"V 3d": {"electrons_per_atom": 2.9, "centre_eV": -3.57, "lower_mark_eV": -6.6, "upper_mark_eV": -1.7}, "P 3p": {"electrons_per_atom": 1.0, "centre_eV": -5.2, "lower_mark_eV": -6.4, "upper_mark_eV": -1.9}, "O 2p": {"electrons_per_atom": 4.9, "centre_eV": -2.75, "lower_mark_eV": -6.3, "upper_mark_eV": -0.4}}, "shares_within_0.3_eV_of_the_valence_band_top_percent": {"O 2p": 98, "V 3d": 1, "the rest": 1}, "shares_within_0.3_eV_of_the_conduction_band_bottom_percent": {"V 3d": 77, "O 2p": 18, "P 3p": 2, "the rest": 3}, "shares_of_the_highest_filled_state_percent": {"O 2p": 98, "V 3d": 1, "the rest": 1}, "shares_of_the_lowest_empty_state_percent": {"V 3d": 84, "O 2p": 13, "P 3p": 1, "the rest": 3}}, "structure": {"origin_choice": 2, "cell": {"a": 6.006, "c": 4.243}, "sites": [["V", "2c", 0.25, 0.25, 0.2958], ["P", "2a", 0.25, 0.75, 0], ["O", "2c", 0.25, 0.25, 0.6671], ["O", "8g", 0.05, 0.6961, 0.7903]], "relaxed_in": "r²SCAN+rVV10", "starting_structure": "a calculated one from the Materials Project"}, "ground_state": {"method": "r²SCAN+rVV10", "program": "our DFT code", "energy_above_hull_meV_per_atom": 0, "magnetic_order": "none"}, "notes_on_the_results": {"notes": ["The remaining notes are on the crystal's structure and ground state.", "The crystal's relaxation began in space group P-1 with 14 atoms in the primitive cell, and ended within 0.03 Å of the higher symmetry of space group P4/n."]}, "run_times": {"this_property": ["Our DFT code, r²SCAN+rVV10 single point with density of states (14 atoms, 96 k-points, 1,053-point k-mesh for the density of states): 22 s on 16 vCPUs (Intel Xeon)."]}}